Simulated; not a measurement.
{"formula": "Ca2LuRuO6", "space_group": "P2_1/c", "property": "Mössbauer parameters", "of": {"nucleus": "99Ru"}, "method": {"name": "r²SCAN", "program": "dft", "known_error": "In our tests its isomer shifts missed 11 measured ones by 0.06 mm/s on average, of a range of 1.9."}, "notes": ["The parameters are for atoms at rest. Velocities are for the γ ray of 89.4 keV. The coupling is eQVzz, for the excited level's tabulated quadrupole moment Q of +231 mb (Stone, IAEA, INDC(NDS)-0833, 2021).", "The hyperfine field rests on the calculated magnetic order, leaves out its orbital and dipolar parts, which can be as large, and isn't given as a value. In our tests on two oxides, with parallel spins, it was 0.9 and 2.9 times the measured one.", "The isomer shift is against Ru metal, from the density at the nucleus by a straight line that is fitted to the measured shifts of 11 sites. Four of those are complex ions, which we calculated in salts of our own choice. We haven't compared this nucleus's calculated couplings with measured ones.", "Spin–orbit coupling is left out, which can move the gradients at and beside Lu. In our tests it moved some heavy elements' by next to nothing, and Bi's in Bi₂Se₃ by over half.", "The gradients are those of the magnetic state, whose order, uneven filling of the orbitals or slight distortion can give a site a gradient or an asymmetry that the structure's symmetry forbids.", "The gradient at Ru depends on how its open d shell is filled, which spin–orbit coupling, left out here, can change. In our tests on four salts of Fe with nearly degenerate d orbitals, the splittings were mostly 1.6 to 3 times too large.", "Where the asymmetry is near 1, the signs and Vzz's axis say little.", "The remaining notes are on the crystal's structure and ground state.", "r²SCAN can choose the wrong magnetic order, or give one to a crystal that really has none."], "caution": "The crystal's structure or ground state is in some doubt; see the notes after the results.", "values": {"sites": {"Ru": {"isomer_shift_mm_per_s": 0.06, "quadrupole_coupling_mm_per_s": -0.08, "Vzz_1e21_V_per_m2": -1.05, "asymmetry": 0.83, "Vzz_axis": "at 29° to its shortest bond (to O)", "contact_hyperfine_field_T": null}}}, "structure": {"cell": {"a": 5.507, "b": 5.71, "c": 9.599, "beta": 124.59}, "sites": [["Ca", "4e", 0.2649, 0.056, 0.7494], ["Lu", "2a", 0, 0, 0], ["Ru", "2d", 0.5, 0, 0.5], ["O", "4e", 0.1609, 0.0386, 0.2651], ["O", "4e", 0.2659, 0.6888, 0.0523], ["O", "4e", 0.3746, 0.2156, 0.0578]], "relaxed_in": "r²SCAN", "starting_structure": "a calculated one from the Open Quantum Materials Database"}, "ground_state": {"method": "r²SCAN", "program": "dft", "energy_above_hull_meV_per_atom": 0, "magnetic_order": "antiferromagnetic"}, "notes_on_the_results": {"notes": ["At Ru the calculation gives a contact hyperfine field of size 49.8 T.", "By Löwdin's projections, Ru's d orbitals hold 5.93 electrons, and dxy + dx²−y² − (dxz + dyz)/2 − dz² is −0.01, with z along the axis of Vzz. These counts move charge from anions to cations, so they compare only between sites with like neighbours, and to about 0.03 electron. A positive imbalance makes Vzz more positive, but uneven p orbitals, which aren't counted, often outweigh it.", "The remaining notes are on the crystal's structure and ground state.", "Learned potentials relaxed some other structures of this formula and put them higher, and DFT didn't calculate them, so one may still be lower.", "Without a U, the gap in r²SCAN of a compound with moments on an open d shell can be several times too narrow.", "The ground state leaves out spin–orbit coupling, which is strong on Ru, and can change or remove the moments, and with them the order and any gap."]}, "run_times": {"this_property": ["r²SCAN single point with electric field gradients (20 atoms, 150 k-points, spin-polarised): 63 s on 16 vCPUs (AMD EPYC).", "r²SCAN single point (20 atoms, 150 k-points, spin-polarised): 71 s on 16 vCPUs (AMD EPYC).", "Together these used 36 vCPU-minutes."]}}